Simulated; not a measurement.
{"formula": "K5BrCl4", "space_group": "R-3m", "property": "band gap", "method": {"name": "HSE06, without phonons or spin–orbit coupling, but for the values that name the coupling", "program": "dft"}, "notes": ["The change that spin–orbit coupling makes to the gap is from HSE06 made self-consistent with it."], "structure": {"cell": {"a": 4.45, "c": 54.54}, "sites": [["K", "3a", 0, 0, 0], ["K", "6c", 0, 0, 0.2027], ["K", "6c", 0, 0, 0.3986], ["Br", "3b", 0, 0, 0.5], ["Cl", "6c", 0, 0, 0.098], ["Cl", "6c", 0, 0, 0.3007]], "relaxed_in": "r²SCAN+rVV10", "starting_structure": "a calculated one from the Materials Project"}, "values": {"band_gap_eV": 5.89, "gap_type": "direct", "valence_top_at": "Γ", "conduction_bottom_at": "Γ", "least_direct_gap_eV": 5.89, "band_gap_with_spin_orbit_eV": 5.73, "least_direct_gap_with_spin_orbit_eV": 5.73}, "ground_state": {"method": "r²SCAN+rVV10", "program": "dft", "energy_above_hull_meV_per_atom": 2, "band_gap_eV": 5.21, "magnetic_order": "none"}, "notes_on_the_results": {"on_the_method": {"known_error": "In our tests on ten ionic halides to which it gave 4 to 6 eV, HSE06 was 1.1 to 2.6 eV narrower than the measured band gap."}}, "run_times": {"this_property": ["HSE06 single point with band energies (10 atoms, 25 k-points, bands at 3 k-points): 19 s on 16 vCPUs (Intel Xeon).", "r²SCAN+SOC single point with band energies (10 atoms, 25 k-points, with a search for the band edges over many further k-points): 6 s on 16 vCPUs (AMD EPYC).", "HSE06+SOC single point (10 atoms, 25 k-points): 72 s on 16 vCPUs (Intel Xeon).", "r²SCAN single point, 2 runs (10 atoms): 7 s (25 k-points) and 14 s (169 k-points) on 4 vCPUs (Intel Xeon).", "r²SCAN single point with band energies, 2 runs (10 atoms, 25 k-points): 8 s (bands at 8 k-points) and 11 s (bands at 35 k-points) on 4 vCPUs (Intel Xeon).", "Together these used 29 vCPU-minutes."]}}